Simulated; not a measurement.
{"formula": "In2(C2O4)3·6H2O", "space_group": "P2_1/c", "property": "refractive index and optical absorption", "method": {"name": "r²SCAN+rVV10 by independent particles, moved to HSE06's gap, without excitons, local fields, phonons or spin–orbit coupling", "program": "dft", "known_error": "In our tests on 54 crystals with direct gaps over 1.2 eV, it missed the refractive index measured below the gap by 3% on average, while Abbe numbers were about a quarter too high, and absorption near the edge was often only half the measured."}, "notes": ["Local fields would lower the index and the absorption most for light polarised perpendicular to its layers. In our tests on four layered semiconductors, that index less the one within the layers was 0.2 to 0.6 too high, so a large birefringence may be half the real one, and a small one many times too small or of the wrong sign.", "Coordinates of k are in the reciprocal axes of the conventional cell.", "The remaining notes are on the crystal's structure and ground state.", "The gap in r²SCAN+rVV10 is typically 20 to 30% too narrow, by our tests."], "values": {"refractive_index_at_long_wavelengths": 1.61, "electronic_permittivity": 2.6, "refractive_index_at_589_nm": 1.63, "refractive_index_at_589_nm_by_polarisation": {"along b": 1.53, "at 38° from c": 1.62, "at 31° from a": 1.73}, "birefringence_at_long_wavelengths": 0.191, "birefringence_at_589_nm": 0.202, "abbe_number": 53, "onset_of_direct_absorption_at_1_per_μm_eV": 5.56, "onset_above_band_gap_eV": 0.08, "onset_of_direct_absorption_at_10_per_μm_eV": 6.65, "direct_absorption_at_589_nm_per_μm": 0, "efficiency_of_an_ideal_solar_cell_0.5_μm_thick_by_direct_absorption_percent": 0.0}, "structure": {"cell": {"a": 10.247, "b": 6.369, "c": 11.061, "beta": 96.48}, "sites": [["In", "4e", 0.2379, 0.1447, 0.0283], ["H", "4e", 0.0936, 0.7055, 0.547], ["H", "4e", 0.1376, 0.6271, 0.6807], ["H", "4e", 0.2298, 0.5284, 0.919], ["H", "4e", 0.3763, 0.0698, 0.4211], ["H", "4e", 0.4137, 0.5839, 0.1102], ["H", "4e", 0.5094, 0.6593, 0.2238], ["C", "4e", 0.0126, 0.16, 0.6508], ["C", "4e", 0.1309, 0.1682, 0.7507], ["C", "4e", 0.4723, 0.5593, 0.4425], ["O", "4e", 0.0372, 0.2159, 0.546], ["O", "4e", 0.0965, 0.6035, 0.8222], ["O", "4e", 0.1094, 0.1064, 0.854], ["O", "4e", 0.1698, 0.6478, 0.6002], ["O", "4e", 0.2363, 0.2392, 0.72], ["O", "4e", 0.2998, 0.048, 0.4701], ["O", "4e", 0.351, 0.5604, 0.4149], ["O", "4e", 0.4454, 0.1495, 0.1163], ["O", "4e", 0.497, 0.652, 0.1349]], "relaxed_in": "r²SCAN+rVV10", "starting_structure": "a calculated one from the Materials Project"}, "ground_state": {"method": "r²SCAN+rVV10", "program": "dft", "energy_above_hull_meV_per_atom": 24, "magnetic_order": "none"}, "notes_on_the_results": {"notes": ["Every transition is moved up by 1.33 eV, which makes the least direct gap 5.52 eV, as in HSE06. The band gap in HSE06 is 5.49 eV, and without phonons nothing is absorbed between the two.", "The transition across r²SCAN+rVV10's least direct gap, at the zone-boundary point k = (0.5, 0, 0), is weak: its Kane energy 2|p|²/m is 0.03 eV, as a mean over polarisations. That is summed over the 3 transitions within about 0.03 eV of the lowest. The first transition at that point whose mean Kane energy is 1 eV or more lies 1.27 eV higher.", "Some polarisation reaches 1 per μm at 5.55 eV, and at 5.68 eV all of them do, a spread of 0.13 eV. The first polarisation lies along b and the last at 40° from a, 90° apart.", "Up to 13 eV, the mean ε₂, smoothed by 0.1 eV, has 5 peaks, of which the lowest in energy and the most prominent are 0.23 at 6.0 eV, 3.2 at 6.9 eV, 1.9 at 9.2 eV and 2.5 at 10.6 eV.", "The onsets share the error of HSE06's gap. In our tests on crystals other than halides to which it gave 4 to 6 eV, HSE06 missed 14 measured band gaps by 0.4 eV on average, nearly always too narrow, and 28 edges of absorption by as much, either way."]}, "run_times": {"this_property": ["HSE06 single point with band energies (76 atoms, 12 k-points, bands at 6 k-points): 34 s on 32 vCPUs (AMD EPYC).", "r²SCAN+rVV10 single point with independent-particle optics (76 atoms, 24 k-points, 12-point k-mesh for the optics, 348 bands, k·p interpolation between the k-points): 41 s on 16 vCPUs (AMD EPYC).", "r²SCAN+rVV10 single point with independent-particle optics (76 atoms, 24 k-points, 1 k-point for the optics, 113 empty bands): 43 s on 16 vCPUs (AMD EPYC).", "Together these used 41 vCPU-minutes."]}}